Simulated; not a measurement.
{"formula": "Sr2SnTeSe5", "space_group": "Cmc2_1", "property": "band gap", "method": {"name": "HSE06, without phonons or spin–orbit coupling, but for the values that name the coupling", "program": "dft", "known_error": "In our tests HSE06 closed several narrow gaps, of up to 0.3 eV, and an optical one of 0.75 eV. A zero can also be false where the real crystal has a lower symmetry."}, "notes": ["The calculation keeps the crystal's symmetry, so it could miss a gap that needs orbitals or charges to order, or atoms to pair."], "structure": {"cell": {"a": 4.687, "b": 17.575, "c": 12.686}, "sites": [["Sr", "4a", 0, 0.1084, 0], ["Sr", "4a", 0, 0.1294, 0.3542], ["Sn", "4a", 0, 0.4399, 0.2583], ["Te", "4a", 0, 0.2138, 0.6407], ["Se", "4a", 0, 0.0281, 0.6729], ["Se", "4a", 0, 0.288, 0.0405], ["Se", "4a", 0, 0.313, 0.3596], ["Se", "4a", 0, 0.3577, 0.6774], ["Se", "4a", 0, 0.4823, 0.9305]], "relaxed_in": "r²SCAN+rVV10", "starting_structure": "a calculated one from the Alexandria database"}, "values": {"band_gap_eV": 0.0, "band_gap_with_spin_orbit_eV": 0.0}, "ground_state": {"method": "r²SCAN+rVV10", "program": "dft", "energy_above_hull_meV_per_atom": 119, "band_gap_eV": 0.0, "band_gap_with_spin_orbit_eV": 0.0, "magnetic_order": "none"}, "notes_on_the_results": {"notes": ["When HSE06 is made self-consistent with spin–orbit coupling, there is still no gap."]}, "run_times": {"this_property": ["HSE06 single point with band energies (18 atoms, 48 k-points, bands at 4 k-points): 88 s on 32 vCPUs (Intel Xeon).", "r²SCAN+SOC single point with band energies (18 atoms, 81 k-points, with a search for the band edges over many further k-points): 1.9 min on 16 vCPUs (Intel Xeon).", "HSE06+SOC single point with band energies (18 atoms, 48 k-points, bands at 3 k-points): 60 min on 8 vCPUs (Intel Xeon).", "r²SCAN single point (18 atoms, 24 k-points): 36 s on 4 vCPUs (Intel Xeon).", "r²SCAN single point (18 atoms, 180 k-points): 59 s on 16 vCPUs (Intel Xeon).", "r²SCAN single point with band energies (18 atoms, 120 k-points, bands at 99 k-points): 2.0 min on 16 vCPUs (Intel Xeon).", "Together these used 10 vCPU-hours."]}}